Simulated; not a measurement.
{"series": "Guests on Y's site in YOF (R-3m)", "what_changes": "the guest", "about": "These values are gathered from the members' own records, and the series may have further members that aren't given here. A pair of members is compared in the methods that have both. The methods disagree on it if two put it in opposite orders, each by more than any stated margin, and it's otherwise too close to tell if one is within that margin. Signs are counted likewise. A percentage is null where the mean size is within the margin. Agreement between methods doesn't show that they're right.", "quantities": [{"quantity": "the donor level, at which it stops being positive, in eV below the conduction-band bottom", "methods_and_checks": ["Each member is one guest atom in a supercell at one k-point, corrected for the cell's size, and usually by a larger cell in r²SCAN, which in narrow gaps has four. With VASP its structures were searched for in PBEsol and relaxed in r²SCAN, with rVV10 where that is named. The hybrids HSE06 and DD-RSH-CAM, in our DFT code, start mainly from those and from each other's, and r²SCAN's levels are set against HSE06's band edges, so the three aren't independent. Spin–orbit coupling is left out. Where an element has several sites, members may be on different ones. A value that isn't settled is left out, and the members' own records have further doubts. On 104 measured levels r²SCAN was 14% of the gap off on average, which passed our mark. It missed on 3d metals on a site and in Ge. On 105 measured levels HSE06 was 13% of the gap off on average, which passed our mark. It missed on 3d metals on a site, on interstitials and in Ge. On 98 measured levels DD-RSH-CAM was 16% of the gap off on average, which passed our mark. It missed on 3d metals on a site, on interstitials, in Ge, on single acceptors, on interstitial hydrogen and on 3d metals. The tests of the method as it's run here weren't blind: the calculation, and our rules for which values count, were refined after results on those cases had been seen, though nothing was fitted to them. In earlier blind tests against measurement, all three passed our mark on hydrogen and missed it on single donors, and r²SCAN passed it on 3d metals and missed it on single acceptors. A level in the gap is never negative, so the tally of signs says nothing here."], "members": [{"member": "Li", "note": "None is counted, though there may be one, in r²SCAN. It isn't settled in HSE06 and DD-RSH-CAM."}, {"member": "Be", "note": "It is (+1/−1) in each method.", "r²SCAN": 5.2, "HSE06": 5.03, "DD-RSH-CAM": 5.62}, {"member": "C", "note": "It is (+1/−1) in each method.", "r²SCAN": 2.26, "HSE06": 2.04, "DD-RSH-CAM": 2.58}, {"member": "Na", "r²SCAN": 5.22, "HSE06": 5.11, "DD-RSH-CAM": 5.65}, {"member": "Mg", "note": "It is (+1/−1) in each method.", "r²SCAN": 5.1, "HSE06": 4.93, "DD-RSH-CAM": 5.55}, {"member": "Si", "note": "It is (+1/−1) in r²SCAN. It isn't settled in HSE06 and DD-RSH-CAM.", "r²SCAN": 1.24}, {"member": "P", "note": "It is (+2/0) in each method.", "r²SCAN": 2.58, "HSE06": 2.48, "DD-RSH-CAM": 2.99}, {"member": "K", "note": "It is (+1/−1) in r²SCAN and DD-RSH-CAM. HSE06 isn't given the part of the larger supercell's change that it has already gained.", "r²SCAN": 5.38, "HSE06": 5.12, "DD-RSH-CAM": 5.8}, {"member": "Ca", "note": "It is (+1/−1) in HSE06 and DD-RSH-CAM. It isn't settled in r²SCAN.", "HSE06": 5.29, "DD-RSH-CAM": 5.92}, {"member": "Sc", "note": "None is counted, though there may be one, in r²SCAN. It isn't settled in HSE06 and DD-RSH-CAM."}, {"member": "Ti", "r²SCAN": 2.38, "HSE06": 2.56, "DD-RSH-CAM": 3.56}, {"member": "V", "r²SCAN": 3.46, "HSE06": 3.57, "DD-RSH-CAM": 4.79}, {"member": "Cr", "r²SCAN": 3.55, "HSE06": 3.79, "DD-RSH-CAM": 5.24}, {"member": "Mn", "note": "It has no larger supercell. It was also given starting structures that our other runs suggested, which other members may have lacked.", "r²SCAN": 4.5, "HSE06": 4.87, "DD-RSH-CAM": 6.37}, {"member": "Fe", "note": "It has no larger supercell.", "r²SCAN": 5.48, "HSE06": 5.91, "DD-RSH-CAM": 6.69}, {"member": "Co", "note": "It is (+3/0) in DD-RSH-CAM.", "r²SCAN": 5.04, "HSE06": 5.58, "DD-RSH-CAM": 6.32}, {"member": "Ni", "note": "It is (+2/0) in each method.", "r²SCAN": 5.68, "HSE06": 5.56, "DD-RSH-CAM": 5.88}, {"member": "Zn", "note": "It is (+1/−1) in each method.", "r²SCAN": 5.25, "HSE06": 5.1, "DD-RSH-CAM": 5.71}, {"member": "Ga", "note": "None is counted, though there may be one, in r²SCAN. It isn't settled in HSE06 and DD-RSH-CAM."}, {"member": "As", "note": "It is (+2/0) in each method.", "r²SCAN": 4.17, "HSE06": 3.99, "DD-RSH-CAM": 4.45}, {"member": "Sr", "note": "It is (+1/−1) in HSE06 and DD-RSH-CAM. It isn't settled in r²SCAN.", "HSE06": 5.33, "DD-RSH-CAM": 5.95}, {"member": "Zr", "r²SCAN": 1.12, "HSE06": 1.07, "DD-RSH-CAM": 1.76}, {"member": "Nb", "r²SCAN": 2.38, "HSE06": 2.34, "DD-RSH-CAM": 3.16}, {"member": "Mo", "r²SCAN": 2.2, "HSE06": 2.24, "DD-RSH-CAM": 3.12}, {"member": "Ru", "r²SCAN": 3.69, "HSE06": 3.73, "DD-RSH-CAM": 4.96}, {"member": "Rh", "note": "It has no larger supercell.", "r²SCAN": 4.38, "HSE06": 4.52, "DD-RSH-CAM": 5.58}, {"member": "Pd", "note": "It isn't settled in DD-RSH-CAM.", "r²SCAN": 4.98, "HSE06": 5.29}, {"member": "Ag", "note": "It is (+2/0) in each method.", "r²SCAN": 5.53, "HSE06": 5.34, "DD-RSH-CAM": 6.03}, {"member": "Cd", "note": "It is (+1/−1) in HSE06 and DD-RSH-CAM.", "r²SCAN": 5.53, "HSE06": 5.25, "DD-RSH-CAM": 5.84}, {"member": "In", "note": "None is counted, though there may be one, in r²SCAN. It isn't settled in HSE06 and DD-RSH-CAM."}, {"member": "Sn", "note": "It is (+1/−1) in each method.", "r²SCAN": 2.98, "HSE06": 2.97, "DD-RSH-CAM": 3.54}, {"member": "Sb", "note": "It is (+2/0) in each method.", "r²SCAN": 4.24, "HSE06": 4.17, "DD-RSH-CAM": 4.7}, {"member": "Ba", "note": "It is (+1/−1) in HSE06 and DD-RSH-CAM. It isn't settled in r²SCAN.", "HSE06": 5.21, "DD-RSH-CAM": 5.82}, {"member": "Ce", "r²SCAN": 3.31, "HSE06": 3.65, "DD-RSH-CAM": 4.39}, {"member": "Gd", "note": "None is counted, though there may be one, in each method. Its 4f electrons are held in the core."}, {"member": "Er", "note": "None is counted, though there may be one, in each method. Its 4f electrons are held in the core."}, {"member": "Hf", "note": "It isn't settled in r²SCAN.", "HSE06": 0.78, "DD-RSH-CAM": 1.37}, {"member": "Ta", "r²SCAN": 1.67, "HSE06": 1.54, "DD-RSH-CAM": 2.3}, {"member": "W", "note": "It is (+1/−1) in each method.", "r²SCAN": 1.61, "HSE06": 1.58, "DD-RSH-CAM": 2.3}, {"member": "Re", "note": "It is (+1/−1) in r²SCAN. It has no larger supercell.", "r²SCAN": 2.63, "HSE06": 2.61, "DD-RSH-CAM": 3.53}, {"member": "Ir", "note": "It is (+2/0) in HSE06 and DD-RSH-CAM. It has no larger supercell.", "r²SCAN": 4.1, "HSE06": 4.2, "DD-RSH-CAM": 5.1}, {"member": "Pt", "r²SCAN": 4.95, "HSE06": 5.06, "DD-RSH-CAM": 6.03}, {"member": "Au", "note": "None is counted, though there may be one, in r²SCAN. It isn't settled in HSE06 and DD-RSH-CAM. It has no larger supercell."}, {"member": "Pb", "note": "It is (+1/−1) in HSE06 and DD-RSH-CAM. It isn't settled in r²SCAN.", "HSE06": 4.3, "DD-RSH-CAM": 4.95}, {"member": "Bi", "r²SCAN": 5.31, "HSE06": 5.35, "DD-RSH-CAM": 6.01}], "agreement": {"margin": 0.05, "all methods": {"on_each_member's_sign": {"agree": 37, "disagree": 0}, "on_each_pair's_order": {"agree": 566, "disagree": 60, "too_close_to_tell": 35}}, "DD-RSH-CAM against HSE06": {"on_each_member's_sign": {"agree": 36, "disagree": 0}, "on_each_pair's_order": {"agree": 565, "disagree": 34, "too_close_to_tell": 31}, "mean_difference": 0.761, "mean_absolute_difference_as_percent_of_the_mean_size": 19.3, "mean_absolute_difference_in_changes_between_members_as_percent_of_their_mean_size": 17.1}, "r²SCAN against HSE06": {"on_each_member's_sign": {"agree": 32, "disagree": 0}, "on_each_pair's_order": {"agree": 453, "disagree": 22, "too_close_to_tell": 21}, "mean_difference": -0.0216, "mean_absolute_difference_as_percent_of_the_mean_size": 4.2, "mean_absolute_difference_in_changes_between_members_as_percent_of_their_mean_size": 14.8}}}, {"quantity": "the acceptor level, at which it turns negative, in eV above the valence-band top", "methods_and_checks": ["Each member is one guest atom in a supercell at one k-point, corrected for the cell's size, and usually by a larger cell in r²SCAN, which in narrow gaps has four. With VASP its structures were searched for in PBEsol and relaxed in r²SCAN, with rVV10 where that is named. The hybrids HSE06 and DD-RSH-CAM, in our DFT code, start mainly from those and from each other's, and r²SCAN's levels are set against HSE06's band edges, so the three aren't independent. Spin–orbit coupling is left out. Where an element has several sites, members may be on different ones. A value that isn't settled is left out, and the members' own records have further doubts. On 104 measured levels r²SCAN was 14% of the gap off on average, which passed our mark. It missed on 3d metals on a site and in Ge. On 105 measured levels HSE06 was 13% of the gap off on average, which passed our mark. It missed on 3d metals on a site, on interstitials and in Ge. On 98 measured levels DD-RSH-CAM was 16% of the gap off on average, which passed our mark. It missed on 3d metals on a site, on interstitials, in Ge, on single acceptors, on interstitial hydrogen and on 3d metals. The tests of the method as it's run here weren't blind: the calculation, and our rules for which values count, were refined after results on those cases had been seen, though nothing was fitted to them. In earlier blind tests against measurement, all three passed our mark on hydrogen and missed it on single donors, and r²SCAN passed it on 3d metals and missed it on single acceptors. A level in the gap is never negative, so the tally of signs says nothing here."], "members": [{"member": "Li", "note": "It is (0/−2) in each method.", "r²SCAN": 1.83, "HSE06": 2.01, "DD-RSH-CAM": 3.25}, {"member": "Be", "note": "It is (+1/−1) in each method.", "r²SCAN": 1.44, "HSE06": 1.61, "DD-RSH-CAM": 2.91}, {"member": "C", "note": "It is (+1/−1) in each method.", "r²SCAN": 4.38, "HSE06": 4.6, "DD-RSH-CAM": 5.95}, {"member": "Na", "note": "It is (0/−2) in HSE06 and DD-RSH-CAM.", "r²SCAN": 1.6, "HSE06": 1.86, "DD-RSH-CAM": 3.12}, {"member": "Mg", "note": "It is (+1/−1) in each method.", "r²SCAN": 1.54, "HSE06": 1.71, "DD-RSH-CAM": 2.97}, {"member": "Si", "note": "It is (+1/−1) in r²SCAN. It isn't settled in HSE06 and DD-RSH-CAM.", "r²SCAN": 5.4}, {"member": "P", "note": "It is (0/−2) in each method.", "r²SCAN": 5.04, "HSE06": 5.12, "DD-RSH-CAM": 6.46}, {"member": "K", "note": "It is (+1/−1) in r²SCAN and DD-RSH-CAM. HSE06 isn't given the part of the larger supercell's change that it has already gained.", "r²SCAN": 1.26, "HSE06": 1.54, "DD-RSH-CAM": 2.73}, {"member": "Ca", "note": "It is (+1/−1) in HSE06 and DD-RSH-CAM. It rests on a trapped carrier's orbital in r²SCAN.", "r²SCAN": 1.55, "HSE06": 1.35, "DD-RSH-CAM": 2.61}, {"member": "Sc", "note": "It is (0/−2) in DD-RSH-CAM.", "r²SCAN": 6.1, "HSE06": 6.21, "DD-RSH-CAM": 7.51}, {"member": "Ti", "r²SCAN": 5.05, "HSE06": 5.11, "DD-RSH-CAM": 6.18}, {"member": "V", "r²SCAN": 4.86, "HSE06": 4.83, "DD-RSH-CAM": 5.78}, {"member": "Cr", "r²SCAN": 3.94, "HSE06": 3.66, "DD-RSH-CAM": 4.64}, {"member": "Mn", "note": "It has no larger supercell. It was also given starting structures that our other runs suggested, which other members may have lacked.", "r²SCAN": 2.81, "HSE06": 2.55, "DD-RSH-CAM": 3.12}, {"member": "Fe", "note": "It has no larger supercell.", "r²SCAN": 3.95, "HSE06": 3.65, "DD-RSH-CAM": 5.1}, {"member": "Co", "r²SCAN": 2.81, "HSE06": 2.48, "DD-RSH-CAM": 3.5}, {"member": "Ni", "r²SCAN": 2.37, "HSE06": 2.01, "DD-RSH-CAM": 2.78}, {"member": "Zn", "note": "It is (+1/−1) in each method.", "r²SCAN": 1.39, "HSE06": 1.54, "DD-RSH-CAM": 2.81}, {"member": "Ga", "note": "It is (0/−2) in each method.", "r²SCAN": 4.98, "HSE06": 5.02, "DD-RSH-CAM": 6.42}, {"member": "As", "note": "It is (0/−2) in each method.", "r²SCAN": 4.83, "HSE06": 4.86, "DD-RSH-CAM": 6.13}, {"member": "Sr", "note": "It is (+1/−1) in HSE06 and DD-RSH-CAM. It rests on a trapped carrier's orbital in r²SCAN.", "r²SCAN": 1.51, "HSE06": 1.31, "DD-RSH-CAM": 2.58}, {"member": "Zr", "r²SCAN": 5.92, "HSE06": 5.99, "DD-RSH-CAM": 7.32}, {"member": "Nb", "note": "It is (0/−2) in each method.", "r²SCAN": 6.12, "HSE06": 6.08, "DD-RSH-CAM": 7.35}, {"member": "Mo", "r²SCAN": 4.93, "HSE06": 4.83, "DD-RSH-CAM": 5.86}, {"member": "Ru", "r²SCAN": 3.6, "HSE06": 3.48, "DD-RSH-CAM": 4.73}, {"member": "Rh", "note": "It has no larger supercell.", "r²SCAN": 2.92, "HSE06": 2.71, "DD-RSH-CAM": 3.72}, {"member": "Pd", "r²SCAN": 1.78, "HSE06": 1.57, "DD-RSH-CAM": 2.58}, {"member": "Ag", "r²SCAN": 1.72, "HSE06": 1.6, "DD-RSH-CAM": 2.62}, {"member": "Cd", "note": "It is (+1/−1) in HSE06 and DD-RSH-CAM.", "r²SCAN": 1.24, "HSE06": 1.39, "DD-RSH-CAM": 2.69}, {"member": "In", "note": "It is (0/−2) in each method.", "r²SCAN": 5.0, "HSE06": 4.96, "DD-RSH-CAM": 6.22}, {"member": "Sn", "note": "It is (+1/−1) in each method.", "r²SCAN": 3.66, "HSE06": 3.67, "DD-RSH-CAM": 4.98}, {"member": "Sb", "note": "None is counted, though there may be one, in each method."}, {"member": "Ba", "note": "It is (+1/−1) in HSE06 and DD-RSH-CAM. It rests on a trapped carrier's orbital in r²SCAN.", "r²SCAN": 1.51, "HSE06": 1.43, "DD-RSH-CAM": 2.71}, {"member": "La", "r²SCAN": 6.08, "HSE06": 6.15, "DD-RSH-CAM": 7.42}, {"member": "Ce", "r²SCAN": 6.04, "HSE06": 6.13, "DD-RSH-CAM": 7.42}, {"member": "Gd", "note": "Its 4f electrons are held in the core.", "r²SCAN": 6.2, "HSE06": 6.26, "DD-RSH-CAM": 7.53}, {"member": "Er", "note": "Its 4f electrons are held in the core.", "r²SCAN": 6.26, "HSE06": 6.32, "DD-RSH-CAM": 7.6}, {"member": "Hf", "note": "It isn't settled in r²SCAN.", "HSE06": 6.08, "DD-RSH-CAM": 7.37}, {"member": "Ta", "note": "It is (0/−2) in each method.", "r²SCAN": 6.04, "HSE06": 6.04, "DD-RSH-CAM": 7.31}, {"member": "W", "note": "It is (+1/−1) in each method.", "r²SCAN": 5.03, "HSE06": 5.06, "DD-RSH-CAM": 6.22}, {"member": "Re", "note": "It is (+1/−1) in r²SCAN. It has no larger supercell.", "r²SCAN": 4.01, "HSE06": 4.05, "DD-RSH-CAM": 5.35}, {"member": "Ir", "note": "It has no larger supercell.", "r²SCAN": 3.12, "HSE06": 3.12, "DD-RSH-CAM": 4.25}, {"member": "Pt", "r²SCAN": 2.07, "HSE06": 1.97, "DD-RSH-CAM": 3.08}, {"member": "Au", "note": "It has no larger supercell.", "r²SCAN": 2.84, "HSE06": 2.89, "DD-RSH-CAM": 3.88}, {"member": "Pb", "note": "It is (+1/−1) in HSE06 and DD-RSH-CAM. It rests on a trapped carrier's orbital in r²SCAN.", "r²SCAN": 2.48, "HSE06": 2.34, "DD-RSH-CAM": 3.58}, {"member": "Bi", "note": "None is counted, though there may be one, in each method."}], "agreement": {"margin": 0.05, "all methods": {"on_each_member's_sign": {"agree": 43, "disagree": 0}, "on_each_pair's_order": {"agree": 806, "disagree": 43, "too_close_to_tell": 54}}, "HSE06 against r²SCAN": {"on_each_member's_sign": {"agree": 42, "disagree": 0}, "on_each_pair's_order": {"agree": 797, "disagree": 15, "too_close_to_tell": 49}, "mean_difference": -0.0176, "mean_absolute_difference_as_percent_of_the_mean_size": 3.6, "mean_absolute_difference_in_changes_between_members_as_percent_of_their_mean_size": 9.3}, "DD-RSH-CAM against r²SCAN": {"on_each_member's_sign": {"agree": 42, "disagree": 0}, "on_each_pair's_order": {"agree": 772, "disagree": 41, "too_close_to_tell": 48}, "mean_difference": 1.17, "mean_absolute_difference_as_percent_of_the_mean_size": 32.4, "mean_absolute_difference_in_changes_between_members_as_percent_of_their_mean_size": 15.8}}}, {"quantity": "formation energy from the elements at 0 K, with the Fermi level in mid-gap, in eV", "methods_and_checks": ["The guest comes from its element at 0 K, and any atom that it replaces returns to its own, so no compound limits their chemical potentials. The Fermi level is in the middle of HSE06's gap, and each method has its own lowest charge there. The elements have r²SCAN's structures and magnetic orders in each method, but for weak moments and moves worth under 0.05 eV, and any change that r²SCAN found in a larger supercell is added in each. Unless it's noted otherwise, the r²SCAN and rev-vdW-DF2 values are VASP's, shifted by our DFT code's difference from it on single points in r²SCAN. The HSE06 value comes from the same code and supercells as its levels, with no dispersion forces. The rev-vdW-DF2 value comes from single points in VASP on r²SCAN's structures and spins, at each charge within 0.5 eV of the lowest in r²SCAN. HSE06's and rev-vdW-DF2's formation energies haven't been checked against measurements."], "members": [{"member": "Li", "note": "HSE06's value rests on elemental Y, and a hybrid is poorly suited to a metal with partly filled d bands.", "r²SCAN": 6.02, "HSE06": 6.0, "rev-vdW-DF2": 5.5}, {"member": "Be", "note": "HSE06's value rests on elemental Y, and a hybrid is poorly suited to a metal with partly filled d bands.", "r²SCAN": 5.34, "HSE06": 5.18, "rev-vdW-DF2": 4.97}, {"member": "C", "note": "HSE06's value rests on elemental Y, and a hybrid is poorly suited to a metal with partly filled d bands. The shift of VASP's values is 0.25 eV downwards.", "r²SCAN": 9.22, "HSE06": 8.52, "rev-vdW-DF2": 8.93}, {"member": "Na", "note": "HSE06's value rests on elemental Y, and a hybrid is poorly suited to a metal with partly filled d bands.", "r²SCAN": 5.97, "HSE06": 6.07, "rev-vdW-DF2": 5.59}, {"member": "Mg", "note": "HSE06's value rests on elemental Y, and a hybrid is poorly suited to a metal with partly filled d bands.", "r²SCAN": 3.98, "HSE06": 4.05, "rev-vdW-DF2": 3.65}, {"member": "Si", "note": "HSE06's value rests on elemental Y, and a hybrid is poorly suited to a metal with partly filled d bands.", "r²SCAN": 3.71, "HSE06": 3.41, "rev-vdW-DF2": 3.81}, {"member": "P", "note": "HSE06's value rests on elemental Y, and a hybrid is poorly suited to a metal with partly filled d bands.", "r²SCAN": 5.75, "HSE06": 5.15, "rev-vdW-DF2": 6.09}, {"member": "K", "note": "HSE06's value rests on elemental Y, and a hybrid is poorly suited to a metal with partly filled d bands. HSE06 isn't given the part of the larger supercell's change that it has already gained.", "r²SCAN": 6.32, "HSE06": 6.5, "rev-vdW-DF2": 5.84}, {"member": "Ca", "note": "HSE06's value rests on elemental Y, and a hybrid is poorly suited to a metal with partly filled d bands.", "r²SCAN": 2.12, "HSE06": 2.27, "rev-vdW-DF2": 1.83}, {"member": "Sc", "note": "HSE06's value rests on elemental Sc and Y, and a hybrid is poorly suited to a metal with partly filled d bands.", "r²SCAN": 0.8, "HSE06": 0.71, "rev-vdW-DF2": 0.74}, {"member": "Ti", "r²SCAN": 2.19, "rev-vdW-DF2": 2.24}, {"member": "V", "note": "The charge in mid-gap is 0 in r²SCAN, 0 in HSE06, +1 in rev-vdW-DF2. HSE06's value rests on elemental V and Y, and a hybrid is poorly suited to a metal with partly filled d bands.", "r²SCAN": 4.5, "HSE06": 3.67, "rev-vdW-DF2": 4.89}, {"member": "Cr", "note": "The charge in mid-gap is 0 in r²SCAN, 0 in HSE06, +1 in rev-vdW-DF2. HSE06's value rests on elemental Cr and Y, and a hybrid is poorly suited to a magnetic metal.", "r²SCAN": 5.92, "HSE06": 5.61, "rev-vdW-DF2": 6.29}, {"member": "Mn", "note": "HSE06's value rests on elemental Mn and Y, and a hybrid is poorly suited to a magnetic metal. It has no larger supercell. It was also given starting structures that our other runs suggested, which other members may have lacked.", "r²SCAN": 5.68, "HSE06": 4.93, "rev-vdW-DF2": 6.23}, {"member": "Fe", "note": "HSE06's value rests on elemental Fe and Y, and a hybrid is poorly suited to a magnetic metal. It has no larger supercell.", "r²SCAN": 6.77, "HSE06": 6.07, "rev-vdW-DF2": 7.13}, {"member": "Co", "note": "HSE06's value rests on elemental Co and Y, and a hybrid is poorly suited to a magnetic metal.", "r²SCAN": 7.79, "HSE06": 6.55, "rev-vdW-DF2": 8.29}, {"member": "Ni", "note": "HSE06's value rests on elemental Ni and Y, and a hybrid is poorly suited to a magnetic metal.", "r²SCAN": 8.17, "HSE06": 7.2, "rev-vdW-DF2": 8.64}, {"member": "Zn", "note": "HSE06's value rests on elemental Y, and a hybrid is poorly suited to a metal with partly filled d bands.", "r²SCAN": 6.78, "HSE06": 6.63, "rev-vdW-DF2": 6.52}, {"member": "Ga", "note": "HSE06's value rests on elemental Y, and a hybrid is poorly suited to a metal with partly filled d bands.", "r²SCAN": 5.87, "HSE06": 5.72, "rev-vdW-DF2": 5.74}, {"member": "As", "note": "HSE06's value rests on elemental Y, and a hybrid is poorly suited to a metal with partly filled d bands.", "r²SCAN": 7.89, "HSE06": 7.63, "rev-vdW-DF2": 7.27}, {"member": "Sr", "note": "HSE06's value rests on elemental Y, and a hybrid is poorly suited to a metal with partly filled d bands.", "r²SCAN": 2.49, "HSE06": 2.62, "rev-vdW-DF2": 2.23}, {"member": "Zr", "note": "HSE06's value rests on elemental Y and Zr, and a hybrid is poorly suited to a metal with partly filled d bands.", "r²SCAN": 0.55, "HSE06": 0.53, "rev-vdW-DF2": 0.72}, {"member": "Nb", "note": "HSE06's value rests on elemental Nb and Y, and a hybrid is poorly suited to a metal with partly filled d bands.", "r²SCAN": 3.6, "HSE06": 3.5, "rev-vdW-DF2": 3.81}, {"member": "Mo", "note": "HSE06's value rests on elemental Mo and Y, and a hybrid is poorly suited to a metal with partly filled d bands.", "r²SCAN": 6.48, "HSE06": 6.32, "rev-vdW-DF2": 6.79}, {"member": "Ru", "note": "HSE06's value rests on elemental Ru and Y, and a hybrid is poorly suited to a metal with partly filled d bands.", "r²SCAN": 9.92, "HSE06": 9.42, "rev-vdW-DF2": 10.25}, {"member": "Rh", "note": "HSE06's value rests on elemental Rh and Y, and a hybrid is poorly suited to a metal with partly filled d bands. It has no larger supercell.", "r²SCAN": 9.88, "HSE06": 9.22, "rev-vdW-DF2": 9.85}, {"member": "Pd", "note": "HSE06's value rests on elemental Pd and Y, and a hybrid is poorly suited to a metal with partly filled d bands.", "r²SCAN": 9.57, "HSE06": 9.13, "rev-vdW-DF2": 9.3}, {"member": "Ag", "note": "HSE06's value rests on elemental Y, and a hybrid is poorly suited to a metal with partly filled d bands.", "r²SCAN": 9.42, "HSE06": 9.33, "rev-vdW-DF2": 9.04}, {"member": "Cd", "note": "HSE06's value rests on elemental Y, and a hybrid is poorly suited to a metal with partly filled d bands.", "r²SCAN": 6.9, "HSE06": 7.03, "rev-vdW-DF2": 6.77}, {"member": "In", "note": "HSE06's value rests on elemental Y, and a hybrid is poorly suited to a metal with partly filled d bands.", "r²SCAN": 6.08, "HSE06": 6.26, "rev-vdW-DF2": 6.14}, {"member": "Sn", "note": "HSE06's value rests on elemental Y, and a hybrid is poorly suited to a metal with partly filled d bands.", "r²SCAN": 6.91, "HSE06": 6.93, "rev-vdW-DF2": 6.86}, {"member": "Sb", "note": "HSE06's value rests on elemental Y, and a hybrid is poorly suited to a metal with partly filled d bands.", "r²SCAN": 7.25, "HSE06": 7.18, "rev-vdW-DF2": 6.76}, {"member": "Ba", "note": "HSE06's value rests on elemental Y, and a hybrid is poorly suited to a metal with partly filled d bands.", "r²SCAN": 3.56, "HSE06": 3.63, "rev-vdW-DF2": 3.22}, {"member": "La", "note": "HSE06's value rests on elemental La and Y, and a hybrid is poorly suited to a metal with partly filled d bands.", "r²SCAN": 0.53, "HSE06": 0.5, "rev-vdW-DF2": 0.54}, {"member": "Ce", "r²SCAN": 0.6, "rev-vdW-DF2": 0.8}, {"member": "Gd", "note": "HSE06's value rests on elemental Y, and a hybrid is poorly suited to a metal with partly filled d bands. The shift of VASP's values is 0.25 eV upwards. The 4f electrons of Gd are held in the core, in the metal too, which may move all these values alike by some tenths of an eV. Its 4f electrons are held in the core.", "r²SCAN": 0.23, "HSE06": 0.27, "rev-vdW-DF2": 0.31}, {"member": "Er", "note": "HSE06's value rests on elemental Y, and a hybrid is poorly suited to a metal with partly filled d bands. The shift of VASP's values is 0.28 eV upwards. The 4f electrons of Er are held in the core, in the metal too, which may move all these values alike by some tenths of an eV. Its 4f electrons are held in the core.", "r²SCAN": 0.15, "HSE06": 0.22, "rev-vdW-DF2": 0.22}, {"member": "Hf", "note": "HSE06's value rests on elemental Hf and Y, and a hybrid is poorly suited to a metal with partly filled d bands.", "r²SCAN": 0.54, "HSE06": 0.54, "rev-vdW-DF2": 0.73}, {"member": "Ta", "note": "HSE06's value rests on elemental Ta and Y, and a hybrid is poorly suited to a metal with partly filled d bands.", "r²SCAN": 3.03, "HSE06": 2.92, "rev-vdW-DF2": 3.28}, {"member": "W", "note": "HSE06's value rests on elemental W and Y, and a hybrid is poorly suited to a metal with partly filled d bands. The shift of VASP's values is 0.36 eV downwards.", "r²SCAN": 6.97, "HSE06": 6.89, "rev-vdW-DF2": 7.13}, {"member": "Re", "note": "HSE06's value rests on elemental Re and Y, and a hybrid is poorly suited to a metal with partly filled d bands. The shift of VASP's values is 0.45 eV downwards. It has no larger supercell.", "r²SCAN": 8.85, "HSE06": 8.66, "rev-vdW-DF2": 9.11}, {"member": "Ir", "note": "HSE06's value rests on elemental Ir and Y, and a hybrid is poorly suited to a metal with partly filled d bands. It has no larger supercell.", "r²SCAN": 10.86, "HSE06": 10.45, "rev-vdW-DF2": 10.73}, {"member": "Pt", "note": "HSE06's value rests on elemental Pt and Y, and a hybrid is poorly suited to a metal with partly filled d bands.", "r²SCAN": 9.93, "HSE06": 9.53, "rev-vdW-DF2": 9.67}, {"member": "Au", "note": "It has no larger supercell.", "r²SCAN": 10.87, "rev-vdW-DF2": 10.38}, {"member": "Pb", "note": "HSE06's value rests on elemental Y, and a hybrid is poorly suited to a metal with partly filled d bands.", "r²SCAN": 7.25, "HSE06": 7.4, "rev-vdW-DF2": 6.86}, {"member": "Bi", "note": "HSE06's value rests on elemental Y, and a hybrid is poorly suited to a metal with partly filled d bands.", "r²SCAN": 6.94, "HSE06": 6.98, "rev-vdW-DF2": 6.53}], "agreement": {"margin": 0.1, "all methods": {"on_each_member's_sign": {"agree": 46, "disagree": 0}, "on_each_pair's_order": {"agree": 933, "disagree": 52, "too_close_to_tell": 50}}, "rev-vdW-DF2 against r²SCAN": {"on_each_member's_sign": {"agree": 46, "disagree": 0}, "on_each_pair's_order": {"agree": 960, "disagree": 24, "too_close_to_tell": 51}, "mean_difference": -0.042, "mean_absolute_difference_as_percent_of_the_mean_size": 4.9, "mean_absolute_difference_in_changes_between_members_as_percent_of_their_mean_size": 10.4}, "HSE06 against r²SCAN": {"on_each_member's_sign": {"agree": 43, "disagree": 0}, "on_each_pair's_order": {"agree": 850, "disagree": 18, "too_close_to_tell": 35}, "mean_difference": -0.213, "mean_absolute_difference_as_percent_of_the_mean_size": 4.8, "mean_absolute_difference_in_changes_between_members_as_percent_of_their_mean_size": 11.0}}}, {"quantity": "its charge with the Fermi level in mid-gap", "methods_and_checks": ["Each member is one guest atom in a supercell at one k-point, corrected for the cell's size, and usually by a larger cell in r²SCAN, which in narrow gaps has four. With VASP its structures were searched for in PBEsol and relaxed in r²SCAN, with rVV10 where that is named. The hybrids HSE06 and DD-RSH-CAM, in our DFT code, start mainly from those and from each other's, and r²SCAN's levels are set against HSE06's band edges, so the three aren't independent. Spin–orbit coupling is left out. Where an element has several sites, members may be on different ones. A value that isn't settled is left out, and the members' own records have further doubts. On 104 measured levels r²SCAN was 14% of the gap off on average, which passed our mark. It missed on 3d metals on a site and in Ge. On 105 measured levels HSE06 was 13% of the gap off on average, which passed our mark. It missed on 3d metals on a site, on interstitials and in Ge. On 98 measured levels DD-RSH-CAM was 16% of the gap off on average, which passed our mark. It missed on 3d metals on a site, on interstitials, in Ge, on single acceptors, on interstitial hydrogen and on 3d metals. The tests of the method as it's run here weren't blind: the calculation, and our rules for which values count, were refined after results on those cases had been seen, though nothing was fitted to them. In earlier blind tests against measurement, all three passed our mark on hydrogen and missed it on single donors, and r²SCAN passed it on 3d metals and missed it on single acceptors. In the tallies, a charge of 0 or two equal charges count as too close to tell."], "members": [{"member": "Li", "r²SCAN": -2.0, "HSE06": -2.0, "DD-RSH-CAM": -2.0}, {"member": "Be", "r²SCAN": -1.0, "HSE06": -1.0, "DD-RSH-CAM": -1.0}, {"member": "C", "r²SCAN": 1.0, "HSE06": 1.0, "DD-RSH-CAM": 1.0}, {"member": "Na", "r²SCAN": -2.0, "HSE06": -2.0, "DD-RSH-CAM": -2.0}, {"member": "Mg", "r²SCAN": -1.0, "HSE06": -1.0, "DD-RSH-CAM": -1.0}, {"member": "Si", "r²SCAN": 1.0, "HSE06": 1.0, "DD-RSH-CAM": 1.0}, {"member": "P", "r²SCAN": 2.0, "HSE06": 2.0, "DD-RSH-CAM": 2.0}, {"member": "K", "note": "HSE06 isn't given the part of the larger supercell's change that it has already gained.", "r²SCAN": -2.0, "HSE06": -2.0, "DD-RSH-CAM": -2.0}, {"member": "Ca", "r²SCAN": -1.0, "HSE06": -1.0, "DD-RSH-CAM": -1.0}, {"member": "Sc", "r²SCAN": 0.0, "HSE06": 0.0, "DD-RSH-CAM": 0.0}, {"member": "Ti", "r²SCAN": 1.0}, {"member": "V", "r²SCAN": 0.0, "HSE06": 0.0, "DD-RSH-CAM": 0.0}, {"member": "Cr", "r²SCAN": 0.0, "HSE06": 0.0, "DD-RSH-CAM": 0.0}, {"member": "Mn", "note": "It has no larger supercell. It was also given starting structures that our other runs suggested, which other members may have lacked.", "r²SCAN": -1.0, "HSE06": -1.0, "DD-RSH-CAM": -1.0}, {"member": "Fe", "note": "It has no larger supercell.", "r²SCAN": 0.0, "HSE06": 0.0, "DD-RSH-CAM": 0.0}, {"member": "Co", "r²SCAN": -1.0, "HSE06": -1.0, "DD-RSH-CAM": -1.0}, {"member": "Ni", "r²SCAN": -1.0, "HSE06": -1.0, "DD-RSH-CAM": -1.0}, {"member": "Zn", "r²SCAN": -1.0, "HSE06": -1.0, "DD-RSH-CAM": -1.0}, {"member": "Ga", "r²SCAN": 0.0, "HSE06": 0.0, "DD-RSH-CAM": 0.0}, {"member": "As", "r²SCAN": 0.0, "HSE06": 0.0, "DD-RSH-CAM": 0.0}, {"member": "Sr", "r²SCAN": -1.0, "HSE06": -1.0, "DD-RSH-CAM": -1.0}, {"member": "Zr", "r²SCAN": 1.0, "HSE06": 1.0, "DD-RSH-CAM": 1.0}, {"member": "Nb", "r²SCAN": 2.0, "HSE06": 2.0, "DD-RSH-CAM": 2.0}, {"member": "Mo", "r²SCAN": 1.0, "HSE06": 1.0, "DD-RSH-CAM": 1.0}, {"member": "Ru", "r²SCAN": 0.0, "HSE06": 0.0, "DD-RSH-CAM": 0.0}, {"member": "Rh", "note": "It has no larger supercell.", "r²SCAN": -1.0, "HSE06": -1.0, "DD-RSH-CAM": -1.0}, {"member": "Pd", "r²SCAN": -1.0, "HSE06": -1.0, "DD-RSH-CAM": -1.0}, {"member": "Ag", "r²SCAN": -2.0, "HSE06": -2.0, "DD-RSH-CAM": -2.0}, {"member": "Cd", "r²SCAN": -1.0, "HSE06": -1.0, "DD-RSH-CAM": -1.0}, {"member": "In", "r²SCAN": 0.0, "HSE06": 0.0, "DD-RSH-CAM": 0.0}, {"member": "Sn", "r²SCAN": 1.0, "HSE06": 1.0, "DD-RSH-CAM": 1.0}, {"member": "Sb", "r²SCAN": 0.0, "HSE06": 0.0, "DD-RSH-CAM": 0.0}, {"member": "Ba", "r²SCAN": -1.0, "HSE06": -1.0, "DD-RSH-CAM": -1.0}, {"member": "La", "r²SCAN": 0.0, "HSE06": 0.0, "DD-RSH-CAM": 0.0}, {"member": "Ce", "r²SCAN": 1.0}, {"member": "Gd", "note": "Its 4f electrons are held in the core.", "r²SCAN": 0.0, "HSE06": 0.0, "DD-RSH-CAM": 0.0}, {"member": "Er", "note": "Its 4f electrons are held in the core.", "r²SCAN": 0.0, "HSE06": 0.0, "DD-RSH-CAM": 0.0}, {"member": "Hf", "r²SCAN": 1.0, "HSE06": 1.0, "DD-RSH-CAM": 1.0}, {"member": "Ta", "r²SCAN": 2.0, "HSE06": 2.0, "DD-RSH-CAM": 2.0}, {"member": "W", "r²SCAN": 2.0, "HSE06": 2.0, "DD-RSH-CAM": 2.0}, {"member": "Re", "note": "It has no larger supercell.", "r²SCAN": 2.0, "HSE06": 2.0, "DD-RSH-CAM": 2.0}, {"member": "Ir", "note": "It has no larger supercell.", "r²SCAN": -1.0, "HSE06": -1.0, "DD-RSH-CAM": -1.0}, {"member": "Pt", "r²SCAN": -1.0, "HSE06": -1.0, "DD-RSH-CAM": -1.0}, {"member": "Au", "note": "It has no larger supercell.", "r²SCAN": -2.0}, {"member": "Pb", "r²SCAN": -1.0, "HSE06": -1.0, "DD-RSH-CAM": -1.0}, {"member": "Bi", "r²SCAN": 0.0, "HSE06": 0.0, "DD-RSH-CAM": 0.0}], "agreement": {"all methods": {"on_each_member's_sign": {"agree": 30, "disagree": 0, "too_close_to_tell": 13}, "on_each_pair's_order": {"agree": 689, "disagree": 0, "too_close_to_tell": 214}}, "HSE06 against r²SCAN": {"on_each_member's_sign": {"agree": 30, "disagree": 0, "too_close_to_tell": 13}, "on_each_pair's_order": {"agree": 689, "disagree": 0, "too_close_to_tell": 214}, "mean_difference": 0.0, "mean_absolute_difference_as_percent_of_the_mean_size": 0.0, "mean_absolute_difference_in_changes_between_members_as_percent_of_their_mean_size": 0.0}, "DD-RSH-CAM against r²SCAN": {"on_each_member's_sign": {"agree": 30, "disagree": 0, "too_close_to_tell": 13}, "on_each_pair's_order": {"agree": 689, "disagree": 0, "too_close_to_tell": 214}, "mean_difference": 0.0, "mean_absolute_difference_as_percent_of_the_mean_size": 0.0, "mean_absolute_difference_in_changes_between_members_as_percent_of_their_mean_size": 0.0}}}, {"quantity": "the distance from the guest to its nearest atom at that charge, in Å", "methods_and_checks": ["It is VASP's, in the first supercell, after a search in PBEsol, and wasn't checked against measurement. Each functional relaxes from the last one's structure, and stops once it's predicted to gain under 8 meV more (16 in r²SCAN, after its first step), so distances may be a few hundredths of an Å off its own minimum, or still the last one's."], "members": [{"member": "Li", "r²SCAN": 1.99}, {"member": "Be", "r²SCAN": 1.61}, {"member": "C", "r²SCAN": 1.28}, {"member": "Na", "r²SCAN": 2.42}, {"member": "Mg", "r²SCAN": 2.1}, {"member": "Si", "r²SCAN": 1.65}, {"member": "P", "r²SCAN": 1.53}, {"member": "K", "note": "HSE06 isn't given the part of the larger supercell's change that it has already gained.", "r²SCAN": 2.47}, {"member": "Ca", "r²SCAN": 2.36}, {"member": "Sc", "r²SCAN": 2.08}, {"member": "Ti", "r²SCAN": 1.86}, {"member": "V", "r²SCAN": 1.96}, {"member": "Cr", "r²SCAN": 1.89}, {"member": "Mn", "note": "It has no larger supercell. It was also given starting structures that our other runs suggested, which other members may have lacked.", "r²SCAN": 2.12}, {"member": "Fe", "note": "It has no larger supercell.", "r²SCAN": 1.92}, {"member": "Co", "r²SCAN": 2.05}, {"member": "Ni", "r²SCAN": 1.99}, {"member": "Zn", "r²SCAN": 2.03}, {"member": "Ga", "r²SCAN": 1.89}, {"member": "As", "r²SCAN": 1.84}, {"member": "Sr", "r²SCAN": 2.44}, {"member": "Zr", "r²SCAN": 2.07}, {"member": "Nb", "r²SCAN": 1.89}, {"member": "Mo", "r²SCAN": 1.95}, {"member": "Ru", "r²SCAN": 1.9}, {"member": "Rh", "note": "It has no larger supercell.", "r²SCAN": 1.97}, {"member": "Pd", "r²SCAN": 1.98}, {"member": "Ag", "r²SCAN": 2.38}, {"member": "Cd", "r²SCAN": 2.28}, {"member": "In", "r²SCAN": 2.13}, {"member": "Sn", "r²SCAN": 2.0}, {"member": "Sb", "r²SCAN": 2.06}, {"member": "Ba", "r²SCAN": 2.52}, {"member": "La", "r²SCAN": 2.36}, {"member": "Ce", "r²SCAN": 2.21}, {"member": "Gd", "note": "Its 4f electrons are held in the core.", "r²SCAN": 2.28}, {"member": "Er", "note": "Its 4f electrons are held in the core.", "r²SCAN": 2.24}, {"member": "Hf", "r²SCAN": 2.05}, {"member": "Ta", "r²SCAN": 1.9}, {"member": "W", "r²SCAN": 1.83}, {"member": "Re", "note": "It has no larger supercell.", "r²SCAN": 1.87}, {"member": "Ir", "note": "It has no larger supercell.", "r²SCAN": 1.98}, {"member": "Pt", "r²SCAN": 1.98}, {"member": "Au", "note": "It has no larger supercell.", "r²SCAN": 2.03}, {"member": "Pb", "r²SCAN": 2.41}, {"member": "Bi", "r²SCAN": 2.25}]}]}